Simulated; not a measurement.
{"formula": "NiMnTe6", "space_group": "R-3", "property": "plasma frequency and Fermi velocity", "method": {"name": "r²SCAN", "program": "The DFT code and BoltzTraP2 26.3.1", "known_error": "In our tests on 28 metals, its plasma frequencies missed the measured ones by 13% in the median and were mostly too high, most of all in the magnets Fe and FeSn, at 1.7 and 2.6 times the measured."}, "notes": ["BoltzTraP2 interpolated the bands from 5342 irreducible k-points. The sums over the Fermi surface are at 300 K, without spin–orbit coupling. The plasma frequency is Drude's, unscreened. All electrons are taken to have one mean free path λ, which isn't calculated. Correlations that make electrons heavier are left out.", "These are the figures of the magnetic order that is given, and can change much with that order.", "The remaining notes are on the crystal's structure and ground state.", "r²SCAN can give a metal moments that are too large, or that the real one lacks, and can choose the wrong order."], "structure": {"cell": {"a": 6.736, "c": 15.662}, "sites": [["Ni", "3a", 0, 0, 0], ["Mn", "3b", 0, 0, 0.5], ["Te", "18f", 0.0208, 0.3227, 0.7522]], "relaxed_in": "r²SCAN", "starting_structure": "a calculated one from the Alexandria database"}, "values": {"plasma_frequency_eV": 2.84, "rms_fermi_velocity_1e5_m_per_s": 3.75, "resistivity_times_mean_free_path_1e-16_ohm_m2": 24.9, "lowest_plasma_frequency_eV": 2.67, "highest_plasma_frequency_eV": 3.15, "resistivity_times_mean_free_path_along_best_axis_1e-16_ohm_m2": 21.2, "resistivity_times_mean_free_path_along_worst_axis_1e-16_ohm_m2": 27.2}, "ground_state": {"method": "r²SCAN", "program": "dft", "energy_above_hull_meV_per_atom": 151, "magnetic_order": "antiferromagnetic"}, "notes_on_the_results": {"notes": ["The plasma frequency is 2.67 eV in the ab plane and 3.15 along c, with a root mean square of 2.84. On their own k-mesh, these sums have 0.56 states per eV and atom at the Fermi level.", "The resistivity times λ is 27.2 × 10⁻¹⁶ Ω m² in the ab plane and 21.2 along c, with a harmonic mean of 24.9."]}, "run_times": {"this_property": ["r²SCAN single point with band energies, 25 runs (16 atoms, 256 k-points, spin-polarised): from 42 s (bands at 35 k-points) to 4.9 min (bands at 320 k-points) on 16 vCPUs, summing to 75 min.", "BoltzTraP2, band interpolation and Boltzmann transport, 5 runs (16 atoms, 16 bands): from 4 s (35 irreducible k-points) to 32 s (1,836 irreducible k-points) on 4 vCPUs (AMD EPYC), summing to 58 s.", "BoltzTraP2, band interpolation and Boltzmann transport (16 atoms, 16 bands, 5,342 irreducible k-points): 91 s on 32 vCPUs (AMD EPYC).", "Together these used 21 vCPU-hours."]}}